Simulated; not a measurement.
{"formula": "Rh", "space_group": "Fm-3m", "property": "dilute substitutional solute", "of": {"solute": "Ag"}, "method": {"name": "r²SCAN supercell, relaxed in a fixed cell and corrected for its strain", "program": "dft", "known_error": "In pure non-magnetic metals, plain r²SCAN missed 22 measured heats of solution by 0.13 eV on average and up to 0.5, 32 changes of volume by 0.6 Å³ and up to 3.8, with transition metals' the worst, and 18 bindings with a vacancy by 0.07 eV and up to 0.2, and all three heats at saturation were 0.3 to 0.7 eV too high."}, "notes": ["One atom of Ag took the place of one of Rh in a supercell of 48 atoms that repeats every 9.3 Å, and the atoms were relaxed in the fixed cell.", "No site between the atoms was calculated. Each relaxation kept its starting symmetry, so a lower form with less would have been missed. Zero-point motion and the entropy of vibrations are left out."], "values": {"replaces": "Rh", "heat_of_solution_from_its_element_eV": 1.09, "heat_of_solution_at_saturation_eV": 1.09, "change_of_volume_Å3_per_solute_atom": 3.1, "strongest_binding_with_a_neighbouring_vacancy_eV": 0.1}, "structure": {"cell": {"a": 3.8}, "sites": [["Rh", "4a", 0, 0, 0]], "relaxed_in": "r²SCAN", "starting_structure": "a measured one from the Crystallography Open Database"}, "ground_state": {"method": "r²SCAN", "program": "dft", "energy_above_hull_meV_per_atom": 0, "magnetic_order": "none"}, "notes_on_the_results": {"notes": ["Its heat of solution is 1.09 eV, counted from fcc Ag (space group Fm-3m). None of the compounds of Ag that were calculated would form first, so the heat at saturation is the same. The higher that is, the less dissolves.", "Relaxing moves the nearest atoms: 12 Rh by 0.04 Å outwards on average. By the cell's stress and the host's bulk modulus, each atom of Ag would swell the crystal by 3.1 Å³, or 23% of a mean atom's volume. The Ag has next to no moment.", "Its binding energy with a vacancy of Rh at 2.69 Å is 0.10 eV, so they attract. There the Ag moves 0.11 Å towards the empty site. That is counted from the solute and the vacancy in cells of their own, with every cell corrected for its strain."]}, "run_times": {"this_property": ["Choice of a supercell: 4 s on 16 vCPUs (AMD EPYC).", "r²SCAN single point, 3 runs (1 atom, 12,096 k-points): 37 to 44 s each on 4 vCPUs (AMD EPYC), summing to 2.0 min.", "r²SCAN single point, 7 runs: from 47 s (48 atoms, 3×3×3 k-mesh, spin-polarised) to 4.6 min (47 atoms, 252 k-points) on 16 vCPUs (AMD EPYC), summing to 16 min.", "r²SCAN relaxation in a fixed cell, 6 runs (3×3×3 k-mesh): from 27 s (48 atoms, 4 steps) to 65 s (47 atoms, 5 steps) on 16 vCPUs (AMD EPYC), summing to 4.1 min.", "Together these used 5.5 vCPU-hours.", "Its runs, timed or not, include those on the perfect crystal, but not any shared ones behind its elements' energies and its competing phases."]}}